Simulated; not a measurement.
{"formula": "HfTiZn6", "space_group": "P-6m2", "property": "relaxed structure and formation energy", "method": {"name": "r²SCAN", "program": "dft", "known_error": "On alloys and other crystals with few anions or none in our tests, it missed measured formation enthalpies by 0.05 eV per atom and volumes by 1.5% on average. Its competing phases and elements may have used any of our builds. Put on one zero, their energies agreed within 0.13 meV per atom in nine of ten, but about one magnetic run in fifty ended in another state."}, "notes": ["A learned potential took the relaxation's first steps, and DFT finished it. No distortion of lower symmetry was looked for, except any that an order of spins or orbitals brings, so the crystal may be unstable against one.", "The values with spin–orbit coupling rest on a further run, with no atom moved. All the others leave it out.", "The hull is built from a list of measured and predicted phases of these elements, in the same method. Most of those were relaxed by a learned potential and then loosely by DFT, which in a few left the potential's cell as it was.", "In our tests the cohesive energies of 22 transition metals missed by 0.4 eV per atom on average, and a compound carries its elements' errors in proportion.", "The states at the Fermi level are averaged over about 0.1 eV.", "A label such as Zn1 counts that element's sites, in the structure's order.", "The formation energy is relative to hcp Hf, ω-Ti (lower in r²SCAN than its usual form) and hcp Zn."], "caution": "Some of these results are doubtful; see the notes after them.", "structure": {"cell": {"a": 5.683, "c": 4.315}, "sites": [["Hf", "1a", 0, 0, 0], ["Ti", "1d", "1/3", "2/3", 0.5], ["Zn", "3j", 0.5022, 0.4978, 0], ["Zn", "3k", 0.8251, 0.1749, 0.5]], "relaxed_in": "r²SCAN", "before_relaxation": {"source": "a calculated one from the Alexandria database", "space_group": "P-6m2", "cell": {"a": 5.739, "c": 4.372}, "sites": [["Hf", "1a", 0, 0, 0], ["Ti", "1d", "1/3", "2/3", 0.5], ["Zn", "3j", 0.501, 0.499, 0], ["Zn", "3k", 0.8264, 0.1736, 0.5]]}}, "values": {"formation_energy_eV_per_atom": -0.215, "energy_above_hull_meV_per_atom": 28, "cohesive_energy_eV_per_atom": 2.7, "band_gap_eV": 0.0, "states_at_fermi_level_per_eV_per_atom": 0.51, "unenhanced_sommerfeld_coefficient_mJ_per_K2_per_mol_of_atoms": 1.2, "density_g_per_cm3": 8.51, "volume_Å3_per_atom": 15.08, "magnetic_order": "none", "formation_energy_with_spin_orbit_eV_per_atom": -0.215, "band_gap_with_spin_orbit_eV": 0.0, "states_at_fermi_level_with_spin_orbit_per_eV_per_atom": 0.51, "dimensions_of_bonding": 3, "is_polar": false, "nearest_neighbours_Å": {"Zn–Zn": 2.68, "Ti–Zn": 2.72, "Hf–Zn": 2.76}, "neighbours": {"Hf": "12 Zn (6 at 2.76 and 6 at 2.84 Å) [anticuboctahedron]", "Ti": "12 Zn (6 at 2.72 and 6 at 2.84 Å) [anticuboctahedron]", "Zn1": "8 Zn (4 at 2.68, 2 at 2.80 and 2 at 2.88 Å), 2 Ti at 2.72 Å and 2 Hf at 2.84 Å [anticuboctahedron]", "Zn2": "8 Zn (4 at 2.68, 2 at 2.70 and 2 at 2.98 Å), 2 Hf at 2.76 Å and 2 Ti at 2.84 Å [anticuboctahedron]"}, "shortest_distances_of_other_pairs_Å": {"Hf–Ti": 3.93}, "lowest_mixture_of_other_formulas": [{"formula": "Hf6Zn23", "space_group": "Fm-3m", "share_of_atoms": 0.579, "formation_energy_eV_per_atom": -0.219, "structure_is_from": "Alexandria"}, {"formula": "TiZn2", "space_group": "P6_3/mmc", "share_of_atoms": 0.375, "formation_energy_eV_per_atom": -0.29, "structure_is_from": "the Materials Project"}, {"formula": "Hf5Zn39", "space_group": "C2/m", "share_of_atoms": 0.046, "formation_energy_eV_per_atom": -0.155, "structure_is_by_analogy": true}], "energy_above_that_mixture_meV_per_atom": 28}, "notes_on_the_results": {"notes": ["Another structure of this formula, one from Alexandria in space group P4/mmm, lies 1 meV per atom below the crystal, which counts as a tie, and has nearly the same volume.", "No lower state came from starting with parallel or opposed spins."]}, "run_times": {"relaxation_and_ground_state": ["The learned potential PET-MAD, first guess at the structure, which DFT may not use (8 atoms): 7 s on 4 vCPUs (AMD EPYC).", "r²SCAN single point, 7 runs: from 12 s (8 atoms, 288 k-points, light settings) to 35 s (16 atoms, 144 k-points, spin-polarised, light settings) on 4 vCPUs (AMD EPYC), summing to 2.5 min.", "r²SCAN single point, 2 runs (16 atoms, 144 k-points, spin-polarised, light settings): 15 to 20 s each on 16 vCPUs (AMD EPYC).", "r²SCAN relaxation (8 atoms, 441 k-points, 5 steps): 28 s on 4 vCPUs (AMD EPYC).", "r²SCAN relaxation (8 atoms, 972 k-points, 4 steps): 11 s on 16 vCPUs (AMD EPYC).", "r²SCAN single point with band energies (8 atoms, 441 k-points, bands at 166 k-points): 43 s on 4 vCPUs (AMD EPYC).", "r²SCAN single point with density of states (8 atoms, 175 k-points, 1,400-point k-mesh for the density of states): 19 s on 4 vCPUs (AMD EPYC).", "r²SCAN+SOC single point with density of states (8 atoms, 175 k-points, 1,400-point k-mesh for the density of states): 18 s on 16 vCPUs (AMD EPYC).", "Together these used 33 vCPU-minutes."]}}